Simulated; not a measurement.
{"reaction": "[As(OH)₃] + C₂H₂O₄ ⇌ [As(C₂O₄)(OH)(H₂O)] + H₂O", "what": "Exchange of hydroxide, oxide or water for C₂H₂O₄, to give As(III) with 1 × oxalate, at a net charge of 0", "ligand": {"name": "oxalate", "as_a_neutral_molecule": "C₂H₂O₄", "SMILES_without_its_movable_protons,_and_with_its_donors_numbered": "[O-:1]C(=[O:2])C([O-:3])=[O:4]"}, "about": "An equilibrium in water at 25 °C and infinite dilution, of the sort that decides what wet etches, cleans and polishes dissolve and keep in solution. A complex here has one central atom, and is given in its lowest form found, with whatever number of bound waters that has. Ions and ligands are crossed to fill series, so many of these species would really precipitate, polymerise or react further, or form too slowly to be seen, and none of that is considered.", "series": ["Exchange of hydroxide, oxide or water for C₂H₂O₄, to give M(III) with 1 × oxalate, at a net charge of 0", "Exchange of hydroxide, oxide or water for L, with a charge of 0, to give As(III) with 1 × L, at a net charge of 0", "Exchange of hydroxide, oxide or water for C₂H₂O₄, to give As(III) with n × oxalate, at a net charge of 0", "Exchange of hydroxide, oxide or water for C₂H₂O₄, to give As(III) with 1 × oxalate, at a net charge of q"], "method": {"solvent": "There are two models of the water, both inside a continuum. The fuller one gives each solute 12 explicit outer waters, beyond any that are bound to its centre. The other has no outer waters. The continuum has no hydrogen bonds, and hydrates small or highly charged ions too weakly, so without outer waters a reaction that neutralises charge is often too favourable by many powers of ten.", "structures": "The learned potential OrbMol-v2, with a cheap continuum and corrections from DFT, searched the number of bound waters, the donors, the protons' places, the shape and the conformation. The lowest forms were then relaxed in B3LYP-D4 by PySCF, in C-PCM water with SMD's radii, with def2-SVP on H to F, def2-TZVP on heavier atoms (less the main groups' f functions), and diffuse functions on N, chalcogens and halogens. They were ranked by their free energy in ωB97M-V, the main method, less 8 kJ/mol for each bound water, which is our estimate of its gain from outer waters. The lowest was given outer waters, as were any close second and any likely form with one or two more bound waters, which may last only among outer ones. The lowest of those was then taken, by that method and the potential's vibrations, or by DFT's own where those were in doubt. It's used in every method. The model with no outer waters uses the form from which that cluster was begun, which needn't be its own lowest. Except under its clusters, a species is described below as it is with no outer waters.", "outer_waters": "The learned potential searched about 250 arrangements of the outer waters on that form, and B3LYP-D4 relaxed the whole of the likeliest cluster in which the solute keeps its protons and ligands. Its vibrations are from one-sided differences of DFT's forces, less the potential's estimate of their anharmonic error. A solute X has the chemical potential of X(H₂O)₁₂, less that of (H₂O)₁₂ at a twelfth of the liquid's concentration. One minimum so stands for the liquid's many arrangements. Bound waters may come off as it relaxes, which leaves more than 12 outer ones, and those further ones are subtracted at water's own chemical potential. The solute's conformation isn't searched again among the waters, so it may keep an inner hydrogen bond that they would really open. A free ligand, or an ion with only water's ligands, usually has the mean of two or three independent searches. Any CCSD(T) value with outer waters is ωB97M-V's, plus what CCSD(T) changes in the reaction without them, in which each proton is for this counted as H₃O⁺ less H₂O. There is none if a species has another form among the waters.", "free_energies": "All methods share the terms for nuclear motion: a rigid rotor with B3LYP-D4's unscaled harmonic vibrations, from differences of its forces, with Grimme's free-rotor entropy for modes under about 100 cm⁻¹. Small imaginary wavenumbers, which waters' nearly free turns often give, count as real. The terms include the spin's multiplicity and the symmetry number, which for a complex and its clusters is that of its donors on the nearest ideal polyhedron, halved if it's chiral and its ligand isn't. A linear complex has the whole molecule's, if that is larger. Other forms, conformers and orbital degeneracy aren't counted. Solutes are at 1 mol/L, and water is the pure liquid.", "energies": "Final energies are single points by PySCF, in the def2-TZVPD basis with density fitting, in SMD's continuum of water at 25 °C, with SMD18's radii for Br and I and at least 2 Å for each metal. Elements past Kr have def2's scalar-relativistic core potentials, and there is no other relativity, no spin–orbit coupling and no counterpoise correction. The second continuum is C-PCM, with 1.2 times the van der Waals radii (1.32 Å for H, and at least 2.4 Å for metals) and no surface tensions. The values in a vacuum are on the same structures. There most ions with two or more negative charges don't bind their last electrons, which only the basis holds in. CCSD(T) is a composite estimate of its basis limit in a vacuum, with ωB97M-V's solvation energy added: Hartree–Fock in quadruple zeta, MP2's correlation extrapolated from triple and quadruple zeta (both by PySCF), and Psi4's DLPNO-CCSD(T) less its local MP2 in triple zeta, with its normal cut-offs, but for a tight one on pairs and looser ones on triples. The bases are jun-cc-pV(n+d)Z for H, B to F and Al to Cl, cc-pwCVnZ for the d block, and aug-cc-pwCVnZ less its highest diffuse shell for the heavier p block, with core potentials from Cu on. The d block's outer cores and the heavier p block's d shells are correlated, and other cores are frozen. On 14 small reactions of ours, the local approximation was 0.014 eV (0.6% of their mean size) from canonical CCSD(T) on average, and at most 0.04 eV (3%), and bound every complex a little too weakly.", "water": "With outer waters, a water molecule's chemical potential is the step from (H₂O)₁₂ to (H₂O)₁₃, by the means of about 16 searches of each. Without them, it's that of one molecule in the continuum, at 55.34 mol/L.", "properties": "Charges, spins and Wiberg's bond orders are of ωB97M-V's orbitals in SMD, in intrinsic atomic orbitals that are built on the free atoms' Hartree–Fock orbitals. The frontier levels are that calculation's too, where the lowest empty one is often a diffuse state, and the dipole is about the centre of mass.", "tests": "Of 464 species that were searched again with twice the starts, 13 came out over 14 kJ/mol lower with outer waters, which is 2.5 powers of ten in a constant, and 13 as much higher. The largest fall was 25 kJ/mol. Of 925 searches of outer waters on ions that had several, 1 ended over 25 kJ/mol above their middle one, or the lower of two. Such a stray is left out, but wouldn't be noticed in a complex with a ligand, which nearly always has only one. In 189 reactions with no outer waters, ωB97M-V/def2-QZVPPD was 2.9 kJ/mol from the main method on average (4.2% of their free energies' mean size). In 189 reactions with no outer waters, ωB97M-V by Psi4 was 0.9 kJ/mol from the main method on average (1.3% of their free energies' mean size).", "runs": "The runs below include those on rival forms, whose warnings needn't apply to the forms that are used."}, "doubts": ["Some of these results are doubtful; see the notes after them."], "results": [{"model": "with 12 outer waters", "equation": "[As(OH)₃] + C₂H₂O₄ ⇌ [As(C₂O₄)(OH)(H₂O)] + H₂O", "known_error": "We found too few measured constants of this sort to check it. As a rough guide, this is the check of our binding constants. Against 553 binding constants that were measured, or follow from measured constants, ωB97M-V's values with 12 outer waters were 2.5 powers of ten off on average (50% of their mean size), with a mean error of +1.8.", "scatter": "Independent searches of one solute's outer waters scatter by about 6 kJ/mol, which here is a standard deviation of about 1.3 in the value.", "log₁₀ K of exchange": {"ωB97M-V": -3.1, "PBE0-D3(BJ)": -4.5, "r²SCAN-D4": -4.5}, "agreement": "The 3 methods agree in sign, and span 1.4, or 45% of ωB97M-V's value. They share the structures and the model of the water, whose errors aren't in that spread."}, {"model": "with no outer waters", "equation": "[As(OH)₃] + C₂H₂O₄ ⇌ [As(C₂O₄)(OH)] + 2 H₂O", "known_error": "We found too few measured constants of this sort to check it. As a rough guide, this is the check of our binding constants. Against 553 binding constants that were measured, or follow from measured constants, ωB97M-V's values with no outer waters were 9.3 powers of ten off on average (185% of their mean size), with a mean error of +9.3.", "log₁₀ K of exchange": {"ωB97M-V": 0.2, "PBE0-D3(BJ)": -0.1, "r²SCAN-D4": -0.8, "LC-ωPBE-D3(BJ)": 0.1, "CCSD(T)": 1.3}, "agreement": "The 5 methods differ in sign, and span 2.1. They share the structures and the model of the water, whose errors aren't in that spread.", "in_another_continuum": {"ωB97M-V in C-PCM": -2.6}}], "free_energy's_parts_kJ_per_mol": {"ωB97M-V energy in a vacuum": 52.9, "ωB97M-V SMD solvation": -40.3, "B3LYP-D4 nuclear motion, with spin and symmetry": -13.9, "total with no outer waters": -1.3, "ωB97M-V change to the model with outer waters": 19.0, "total with 12 outer waters": 17.7}, "species": [{"species": "[As(OH)₃]", "spin": "singlet", "coordination_number": 3, "shape": "trigonal pyramidal", "bonds_to_the_centre": [{"donor": "OH", "B3LYP-D4_lengths_Å": [1.812, 1.813, 1.828], "ωB97M-V_bond_orders": [0.8, 0.8, 0.78]}], "ωB97M-V_charges_e": {"As": 1.37, "OH, on average": -0.46}, "most_positive_proton": {"on": "O", "ωB97M-V_charge_e": 0.409, "B3LYP-D4_bond_length_Å": 0.972}, "ωB97M-V_levels_eV": {"highest filled": -9.867, "lowest empty": 1.275}, "ωB97M-V_dipole_D": 6.51, "ωB97M-V_SMD_solvation_energy_kJ_per_mol": -93.2, "CCSD_T1_diagnostic": 0.0151, "B3LYP-D4_zero_point_energy_kJ_per_mol": 103.4, "B3LYP-D4_symmetric_stretch_of_the_bonds_to_the_centre_cm⁻¹": 636, "symmetry_number": 3, "searched": {"relaxations by the learned potential": 264, "constitutions ranked by DFT": 7, "forms that DFT began to relax": 8}, "its_clusters_with_outer_waters": [{"hydrogen_bonds_given_to_the_outer_waters": 3, "hydrogen_bonds_taken_from_them": 4, "ωB97M-V_charge_on_them_e": 0.0, "B3LYP-D4_bonds_to_the_centre_Å": {"OH": [1.79, 1.818, 1.839]}, "ωB97M-V_chemical_potential_less_that_with_no_outer_waters_kJ_per_mol": 15.4}, {"hydrogen_bonds_given_to_the_outer_waters": 3, "hydrogen_bonds_taken_from_them": 3, "ωB97M-V_charge_on_them_e": 0.01, "B3LYP-D4_bonds_to_the_centre_Å": {"OH": [1.804, 1.807, 1.829]}, "ωB97M-V_chemical_potential_less_that_with_no_outer_waters_kJ_per_mol": 18.3}, {"hydrogen_bonds_given_to_the_outer_waters": 3, "hydrogen_bonds_taken_from_them": 4, "ωB97M-V_charge_on_them_e": -0.03, "B3LYP-D4_bonds_to_the_centre_Å": {"OH": [1.805, 1.807, 1.829]}, "ωB97M-V_chemical_potential_less_that_with_no_outer_waters_kJ_per_mol": 13.8}]}, {"species": "C₂H₂O₄", "spin": "singlet", "the_ligands'_movable_protons_are_on": {"carboxyl O": 2}, "most_positive_proton": {"on": "O", "ωB97M-V_charge_e": 0.444, "B3LYP-D4_bond_length_Å": 0.978}, "ωB97M-V_most_negative_donor's_charge_e": -0.55, "ωB97M-V_levels_eV": {"highest filled": -10.83, "lowest empty": 0.26}, "ωB97M-V_dipole_D": 4.28, "ωB97M-V_SMD_solvation_energy_kJ_per_mol": -45.9, "CCSD_T1_diagnostic": 0.0162, "B3LYP-D4_zero_point_energy_kJ_per_mol": 126.8, "symmetry_number": 1, "searched": {"relaxations by the learned potential": 176, "constitutions ranked by DFT": 1, "forms that DFT began to relax": 4}, "its_clusters_with_outer_waters": [{"hydrogen_bonds_given_to_the_outer_waters": 2, "hydrogen_bonds_taken_from_them": 3, "ωB97M-V_charge_on_them_e": 0.19, "ωB97M-V_chemical_potential_less_that_with_no_outer_waters_kJ_per_mol": -1.9}, {"hydrogen_bonds_given_to_the_outer_waters": 2, "hydrogen_bonds_taken_from_them": 2, "ωB97M-V_charge_on_them_e": 0.16, "ωB97M-V_chemical_potential_less_that_with_no_outer_waters_kJ_per_mol": -6.9}, {"hydrogen_bonds_given_to_the_outer_waters": 2, "hydrogen_bonds_taken_from_them": 4, "ωB97M-V_charge_on_them_e": 0.23, "ωB97M-V_chemical_potential_less_that_with_no_outer_waters_kJ_per_mol": -8.8}]}, {"species": "[As(C₂O₄)(OH)]", "spin": "singlet", "coordination_number": 3, "shape": "trigonal pyramidal", "bonds_to_the_centre": [{"donor": "carboxyl O of C₂O₄", "B3LYP-D4_lengths_Å": [1.895, 1.9], "ωB97M-V_bond_orders": [0.64, 0.64]}, {"donor": "OH", "B3LYP-D4_lengths_Å": [1.774], "ωB97M-V_bond_orders": [0.91]}], "ωB97M-V_charges_e": {"As": 1.5, "C₂O₄": -1.12, "OH": -0.38}, "most_positive_proton": {"on": "O", "ωB97M-V_charge_e": 0.43, "B3LYP-D4_bond_length_Å": 0.975}, "ωB97M-V_levels_eV": {"highest filled": -10.73, "lowest empty": 0.283}, "ωB97M-V_dipole_D": 12.67, "ωB97M-V_SMD_solvation_energy_kJ_per_mol": -117.8, "CCSD_T1_diagnostic": 0.0174, "B3LYP-D4_zero_point_energy_kJ_per_mol": 105.2, "symmetry_number": 1, "searched": {"relaxations by the learned potential": 220, "constitutions ranked by DFT": 17, "forms that DFT began to relax": 9}, "other_forms": [{"form": "[As(C₂O₄)(OH)(H₂O)]", "spin": "singlet", "shape": "seesaw", "donors": {"carboxyl O of C₂O₄": 2, "H₂O": 1, "OH": 1}, "free_energy_above_it_with_no_outer_waters_kJ_per_mol": {"ωB97M-V": 12.1, "PBE0-D3(BJ)": 10.7, "r²SCAN-D4": 6.8, "LC-ωPBE-D3(BJ)": 15.6}}, {"form": "[As(C₂HO₄)(OH)₂]", "spin": "singlet", "shape": "trigonal pyramidal", "donors": {"carboxyl O of C₂HO₄": 1, "OH": 2}, "the_ligands'_movable_protons_are_on": {"carboxyl O": 1}, "free_energy_above_it_with_no_outer_waters_kJ_per_mol": {"ωB97M-V": 13.3, "PBE0-D3(BJ)": 12.1, "r²SCAN-D4": 7.3, "LC-ωPBE-D3(BJ)": 15.4}}], "B3LYP-D4_harmonic_wavenumbers_cm⁻¹": "93 96 143 276 287 338 350 368 475 588 596 656 783 833 895 1015 1188 1311 1772 1804 3729", "B3LYP-D4_atoms_Å": "As 0.000 0.000 0.000; O -0.553 1.542 -0.952; C 0.230 1.898 -1.952; O 0.050 2.860 -2.661; C 1.439 0.939 -2.128; O 2.273 1.093 -2.989; O 1.439 -0.035 -1.240; O -1.027 -1.092 -0.949; H -1.402 -1.783 -0.372", "its_clusters_with_outer_waters": [{"its_form_in_this_cluster": {"form": "[As(C₂O₄)(OH)(H₂O)]", "spin": "singlet", "shape": "seesaw", "donors": {"carboxyl O of C₂O₄": 2, "OH": 1, "H₂O": 1}}, "hydrogen_bonds_given_to_the_outer_waters": 3, "hydrogen_bonds_taken_from_them": 4, "ωB97M-V_charge_on_them_e": 0.06, "B3LYP-D4_bonds_to_the_centre_Å": {"carboxyl O of C₂O₄": [1.907, 2.013], "OH": [1.784], "H₂O": [2.296]}, "ωB97M-V_chemical_potential_less_that_with_no_outer_waters_kJ_per_mol": 10.9}], "the_first_cluster's_B3LYP-D4_atoms_Å": "As 0.000 0.000 0.000; O -1.390 1.033 -1.027; C -1.083 1.279 -2.258; O -1.736 1.955 -3.041; C 0.243 0.607 -2.688; O 0.675 0.666 -3.825; O 0.829 -0.039 -1.716; O -0.983 -1.470 -0.232; H -0.746 -2.144 0.466; O 3.734 1.465 -1.831; H 3.604 0.703 -2.449; H 2.856 1.924 -1.783; O 4.961 3.597 -3.044; H 4.619 2.779 -2.602; H 5.766 3.832 -2.558; O 3.597 0.644 0.732; H 4.464 0.542 1.152; H 3.771 0.908 -0.213; O 1.809 -1.339 0.453; H 2.542 -0.685 0.623; H 2.079 -1.850 -0.359; O 3.265 -0.636 -3.576; H 3.024 -1.391 -2.992; H 2.401 -0.265 -3.844; O -0.222 -2.881 -2.532; H -0.583 -2.393 -1.757; H -0.630 -3.759 -2.491; O 1.830 2.729 1.278; H 2.510 2.019 1.205; H 2.298 3.485 1.663; O 2.393 -2.670 -1.835; H 1.466 -2.859 -2.140; H 2.839 -3.529 -1.784; O 1.446 2.960 -1.490; H 1.516 2.979 -0.509; H 1.829 3.812 -1.800; O 2.749 5.178 -2.566; H 2.972 5.878 -1.934; H 3.600 4.701 -2.731; O -4.114 3.100 -2.045; H -3.281 2.686 -2.361; H -4.227 2.755 -1.147; O 0.002 -3.097 1.689; H 0.859 -2.665 1.495; H 0.127 -4.029 1.450"}], "notes_on_the_results": {"doubts": ["[As(OH)₃]: In a cluster with outer waters: It has an imaginary wavenumber of 101i cm⁻¹, which was counted as real, so it may not be a minimum."]}, "run_times": ["a search by a learned potential (OrbMol-v2, with a cheap continuum), with single points by B3LYP-D4 in C-PCM water in PySCF, 3 runs (3 to 8 atoms): 18 to 63 s each on 8 vCPUs (AMD EPYC).", "relaxation of the likeliest forms by B3LYP-D4 in C-PCM water, in PySCF, 4 runs (3 to 10 atoms): 17 to 152 s each on 4 vCPUs (AMD EPYC).", "a search by a learned potential (OrbMol-v2, with a cheap continuum), with single points and forces by B3LYP-D4 in C-PCM water in PySCF (10 atoms): 76 s on 8 vCPUs (AMD EPYC).", "vibrations by B3LYP-D4 in C-PCM water, in PySCF, 4 runs (3 to 9 atoms): 5 to 203 s each on 4 vCPUs (AMD EPYC).", "def2-TZVPD single points in PySCF, in four functionals in SMD water, and in ωB97M-V also in C-PCM and a vacuum, 13 runs (3 to 15 atoms): 11 to 400 s each on 4 vCPUs (AMD EPYC).", "a search for forms with more bound waters by a learned potential (OrbMol-v2, with a cheap continuum), with single points by B3LYP-D4 in C-PCM water in PySCF (10 atoms): 20 s on 8 vCPUs (AMD EPYC).", "a search of outer waters by a learned potential (OrbMol-v2, with a cheap continuum), 8 runs (43 to 48 atoms): 568 to 912 s each on 32 vCPUs (AMD EPYC, Intel Xeon).", "relaxation with outer waters by B3LYP-D4 in C-PCM water, in PySCF, 8 runs (43 to 48 atoms): 292 to 1,564 s each on 16 vCPUs (AMD EPYC, Intel Xeon).", "vibrations with outer waters by B3LYP-D4 in C-PCM water, in PySCF, 8 runs (43 to 45 atoms): 1,135 to 1,889 s each on 32 vCPUs (AMD EPYC).", "def2-TZVPD single points in PySCF, in three functionals in SMD water, 8 runs (43 to 48 atoms): 483 to 1,225 s each on 16 vCPUs (AMD EPYC, Intel Xeon).", "a search by a learned potential (OrbMol-v2, with a cheap continuum), with single points and forces by B3LYP-D4 in C-PCM water in PySCF (15 atoms): 204 s on 16 vCPUs (AMD EPYC).", "relaxation of the likeliest forms by B3LYP-D4 in C-PCM water, in PySCF (15 atoms): 287 s on 8 vCPUs (AMD EPYC).", "vibrations by B3LYP-D4 in C-PCM water, in PySCF, 2 runs (12 atoms): 103 s each on 16 vCPUs (AMD EPYC)."]}